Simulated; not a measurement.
{"material": "amorphous SiO₂/largely crystalline HfO₂ with an oxide layer of 75% Li and 25% Sr", "family": "dipole layers between amorphous silica and largely crystalline hafnia", "design": {"dopant": "Sr", "codopant": "Li", "share": 75}, "added_cations_1e14_per_cm2": {"Li": 5.44, "Sr": 1.81}, "method": "Learned potentials made this structure. NEP89 quenched the two films, and PET-MAD relaxed them, and then, with every mass set to 25 u, melted the middle of the stack at 5000 K, held it at 3200 K for 4.5 ps, cooled it to 1400 K in 9 ps and then to 100 K, and relaxed it. r²SCAN at 500 eV (PAW, Γ point, dipole correction) then relaxed it for up to 12 steps, towards 0.12 eV/Å. Atoms tagged 0 stayed where the potentials put them, and those tagged 2 moved as one body. The undoped stacks' and crystalline oxides' values were calculated beforehand in the DFT code, with the same PAW files. A threshold shift is the vacuum step of a blank, which is the same stack with a layer of HfO₂, less this stack's.", "check_against_measurements": "This method missed its check: for six elements, differences between mean shifts were 0.32 V off, where 0.25 was allowed and predicting no change gives 0.44. That supports a large change's direction, and not its size. The other quantities are unchecked. No measured shift was compared for Li. Measured with Sr alone, in other stacks: the most negative of five caps of unknown dose (Kirsch et al., Applied Physics Letters, 2008), whose shifts were 0.25 to 0.6 V in size (Sivasubramani et al., VLSI Symposium 2007).", "limits": "There is no silicon channel, gate metal or fixed charge, and the layer was put at the interface by hand. The potentials have no explicit long-range electrostatics. PET-MAD's energies favour large dipoles more than r²SCAN's do, so it probably exaggerates differences between layers. The slab's free faces can set its gap. The melt's height is fixed by an assumed volume for each oxide, which the added thickness mostly repeats.", "note": "This is one small glass. Its step scatters from glass to glass by 0.6 to 1.2 V, depending on the layer, so only the mean of many is a prediction. A state's shares are as the DFT code divides it among the atoms, and another division would give other shares.", "zero_of_the_shifts": "The blank only adds HfO₂ to HfO₂, which should shift nothing, yet its vacuum step lies 0.26 ± 0.05 V from that of the stack with no layer, for an unknown cause. So the zero of these shifts is unsure by about that much, and those from the blank were mostly more negative than the measured ones.", "threshold_shift_of_all_cells_V": {"mean": -1.035, "standard_error": 0.076, "cells": 128, "mean_from_the_stack_with_no_layer": -0.77}, "r2SCAN": {"vacuum_step_hafnia_less_silica_eV": 0.449, "slab_gap_eV": 3.565, "highest_filled_state_shares": {"Si": 0.0, "O": 0.96, "Hf": 0.04, "Sr": 0.0, "Li": 0.0}, "lowest_empty_state_shares": {"Si": 0.18, "O": 0.67, "Hf": 0.06, "Sr": 0.05, "Li": 0.05}, "threshold_shift_V": -2.47, "largest_force_left_eV_per_angstrom": 0.089, "dopants": {"Li": {"effective_coordination_number": 3.17, "oxygen_bond_angstrom": 1.909, "share_of_its_oxygens_on_Si": 0.56, "share_of_its_oxygens_on_Hf": 0.5}, "Sr": {"effective_coordination_number": 5.32, "oxygen_bond_angstrom": 2.539, "share_of_its_oxygens_on_Si": 0.58, "share_of_its_oxygens_on_Hf": 0.58}}, "Si_O_Si_bridges": 43, "oxygens_on_one_Si": 10, "O_O_bonds": 0}, "structure_from_the_learned_potentials": {"cell_angstrom": [10.5, 10.5, 28.0], "elements": "Si O O Si O O Si O O O O O O O O O O O Si Si O Si O O O O Si Si O O Si O O Si Si O Si O Si Si O O O O Si Si O O O O O O O Si Si O O O Si Si Si O O Si O O O Si O O O Si O Hf Hf O Hf O O O Hf O O Hf O O O O O O Hf Hf Hf O O O O Hf O Hf Hf O O Hf Hf O O Hf O Hf Hf O Hf O Hf O Hf O O O O O Hf O O Hf O O O Hf O O O O O O O O O O O Hf O Hf O Sr Li O O Li Li Li Li Sr Li O O", "tags": "1101100101110010011011110110010001000101000001111001001000110110100010101112221221122122211212112222111212211222211211112211221211212112212211121111111111111", "positions_angstrom": [[4.138, 9.706, 11.653], [3.616, 6.817, 9.821], [6.627, 9.704, 5.567], [1.169, 9.67, 12.333], [7.784, 6.398, 12.359], [6.718, 4.893, 7.761], [4.509, 2.993, 8.474], [5.872, 2.955, 9.358], [7.6, 8.615, 7.859], [1.118, 8.066, 12.792], [5.379, 5.718, 11.559], [7.103, 9.855, 10.241], [5.556, 5.339, 5.424], [1.045, 4.351, 6.084], [4.082, 9.857, 10.05], [8.348, 3.036, 8.424], [1.243, 9.675, 5.698], [7.571, 4.75, 10.309], [1.285, 6.687, 11.962], [0.204, 8.68, 6.474], [2.751, 10.138, 12.319], [7.024, 10.293, 11.821], [4.245, 2.858, 13.703], [0.895, 7.097, 10.403], [4.457, 6.346, 7.543], [7.77, 1.047, 12.371], [4.106, 6.712, 11.325], [7.862, 9.688, 6.644], [9.864, 2.401, 6.387], [0.941, 3.468, 11.141], [4.021, 10.445, 8.584], [7.293, 3.114, 5.976], [2.915, 6.08, 5.45], [0.559, 3.782, 12.62], [3.371, 5.82, 8.606], [4.822, 3.277, 6.894], [7.117, 3.914, 9.004], [0.704, 9.66, 10.725], [1.555, 5.878, 6.34], [6.92, 6.034, 11.043], [3.652, 4.265, 9.023], [3.831, 10.454, 5.463], [1.917, 5.953, 7.921], [3.85, 1.557, 8.673], [6.113, 4.17, 6.422], [2.95, 2.621, 14.622], [6.755, 7.257, 10.003], [0.505, 5.502, 12.788], [5.428, 10.483, 12.237], [1.891, 1.73, 6.316], [5.171, 9.845, 7.602], [1.461, 2.966, 13.81], [8.015, 0.734, 7.132], [0.844, 2.901, 6.821], [7.51, 7.595, 13.444], [9.223, 9.119, 5.966], [2.683, 10.059, 7.748], [0.941, 3.118, 8.434], [0.208, 8.478, 9.705], [7.635, 8.524, 9.469], [2.395, 0.167, 6.261], [2.838, 6.109, 12.133], [7.673, 9.013, 12.678], [8.362, 2.306, 6.953], [0.369, 0.008, 13.407], [4.749, 7.971, 5.544], [0.517, 7.113, 6.083], [4.431, 6.442, 5.929], [9.136, 8.196, 9.946], [0.293, 8.938, 8.081], [9.606, 3.382, 13.173], [5.069, 9.499, 6.003], [2.649, 9.173, 17.238], [3.889, 0.378, 17.113], [9.834, 2.475, 14.961], [3.587, 9.233, 20.757], [4.704, 7.485, 21.046], [6.069, 0.482, 22.518], [10.22, 7.788, 18.875], [3.585, 5.738, 20.757], [4.702, 0.484, 21.043], [6.052, 7.431, 14.139], [5.063, 9.062, 16.439], [7.368, 9.227, 22.146], [3.587, 2.236, 20.755], [5.353, 6.224, 16.567], [8.837, 5.731, 20.758], [6.113, 2.228, 20.56], [8.512, 0.478, 22.568], [0.068, 9.268, 16.713], [9.485, 7.648, 17.109], [2.119, 9.232, 22.15], [3.637, 7.466, 17.158], [3.263, 3.986, 22.57], [2.816, 6.53, 15.571], [4.83, 0.638, 18.87], [8.512, 3.976, 22.567], [4.702, 3.986, 21.043], [8.517, 7.48, 22.574], [7.364, 2.227, 22.144], [0.844, 2.382, 18.251], [10.166, 0.429, 18.863], [10.286, 6.018, 16.295], [2.116, 2.234, 22.145], [6.544, 7.801, 16.091], [0.82, 3.984, 22.519], [8.839, 9.227, 20.757], [1.1, 9.52, 18.515], [2.166, 6.517, 18.052], [9.956, 7.479, 21.049], [9.952, 3.979, 21.044], [0.868, 9.223, 20.566], [7.367, 5.728, 22.146], [7.806, 6.41, 17.43], [8.954, 0.275, 17.033], [3.268, 7.486, 22.576], [8.922, 4.509, 17.223], [7.217, 3.997, 18.119], [4.809, 7.241, 18.868], [7.92, 9.007, 16.97], [6.115, 9.226, 20.562], [6.075, 7.48, 22.52], [6.054, 2.246, 18.395], [2.115, 3.851, 18.208], [6.07, 3.982, 22.518], [2.116, 5.734, 22.149], [2.204, 0.821, 18.307], [0.863, 2.228, 20.562], [0.228, 3.655, 16.416], [1.731, 5.109, 16.65], [6.114, 5.729, 20.561], [4.451, 8.142, 11.933], [0.865, 5.728, 20.564], [9.887, 3.789, 18.844], [7.746, 1.364, 18.025], [3.263, 0.485, 22.568], [8.836, 2.227, 20.754], [8.559, 0.872, 15.119], [0.825, 7.479, 22.525], [0.821, 0.484, 22.519], [5.277, 1.778, 16.583], [6.002, 5.592, 18.491], [8.278, 3.554, 15.591], [9.953, 0.478, 21.044], [4.858, 4.026, 18.913], [4.438, 5.348, 14.312], [9.881, 6.165, 14.343], [0.162, 1.312, 16.498], [2.836, 1.183, 15.402], [1.18, 0.014, 15.323], [10.185, 3.206, 9.72], [2.277, 5.309, 19.379], [2.056, 3.185, 9.796], [6.373, 1.869, 14.345], [9.015, 0.007, 13.451], [2.985, 3.897, 15.632], [8.46, 7.476, 14.753]]}, "structure_after_r2SCAN": {"cell_angstrom": [10.5, 10.5, 28.0], "elements": "Si O O Si O O Si O O O O O O O O O O O Si Si O Si O O O O Si Si O O Si O O Si Si O Si O Si Si O O O O Si Si O O O O O O O Si Si O O O Si Si Si O O Si O O O Si O O O Si O Hf Hf O Hf O O O Hf O O Hf O O O O O O Hf Hf Hf O O O O Hf O Hf Hf O O Hf Hf O O Hf O Hf Hf O Hf O Hf O Hf O O O O O Hf O O Hf O O O Hf O O O O O O O O O O O Hf O Hf O Sr Li O O Li Li Li Li Sr Li O O", "tags": "1101100101110010011011110110010001000101000001111001001000110110100010101112221221122122211212112222111212211222211211112211221211212112212211121111111111111", "positions_angstrom": [[4.038, 9.774, 11.642], [3.586, 6.838, 9.801], [6.627, 9.704, 5.567], [1.079, 9.82, 12.269], [7.71, 6.588, 12.326], [6.718, 4.893, 7.761], [4.509, 2.993, 8.474], [5.878, 2.946, 9.342], [7.6, 8.615, 7.859], [1.032, 8.221, 12.728], [5.314, 5.802, 11.562], [6.942, 9.957, 10.115], [5.556, 5.339, 5.424], [1.045, 4.351, 6.084], [4.004, 9.843, 10.034], [8.348, 3.036, 8.424], [1.243, 9.675, 5.698], [7.494, 4.808, 10.304], [1.195, 6.831, 11.927], [0.204, 8.68, 6.474], [2.667, 10.265, 12.288], [6.891, 10.476, 11.676], [3.972, 3.181, 13.542], [0.834, 7.204, 10.36], [4.457, 6.346, 7.543], [7.59, 1.298, 12.108], [4.025, 6.775, 11.324], [7.862, 9.688, 6.644], [9.864, 2.401, 6.387], [0.825, 3.754, 11.029], [4.021, 10.445, 8.584], [7.293, 3.114, 5.976], [2.915, 6.08, 5.45], [0.348, 4.018, 12.492], [3.371, 5.82, 8.606], [4.822, 3.277, 6.894], [7.117, 3.914, 9.004], [0.678, 9.795, 10.647], [1.555, 5.878, 6.34], [6.857, 6.116, 11.039], [3.652, 4.265, 9.023], [3.831, 10.454, 5.463], [1.917, 5.953, 7.921], [3.85, 1.557, 8.673], [6.113, 4.17, 6.422], [2.692, 2.945, 14.486], [6.704, 7.319, 9.971], [0.326, 5.714, 12.732], [5.311, 10.602, 12.176], [1.891, 1.73, 6.316], [5.171, 9.845, 7.602], [1.194, 3.23, 13.701], [8.015, 0.734, 7.132], [0.844, 2.901, 6.821], [7.429, 7.851, 13.351], [9.223, 9.119, 5.966], [2.683, 10.059, 7.748], [0.941, 3.118, 8.434], [0.152, 8.58, 9.7], [7.568, 8.604, 9.469], [2.395, 0.167, 6.261], [2.724, 6.207, 12.106], [7.59, 9.238, 12.529], [8.362, 2.306, 6.953], [0.228, 0.189, 13.26], [4.749, 7.971, 5.544], [0.517, 7.113, 6.083], [4.431, 6.442, 5.929], [9.074, 8.373, 9.984], [0.293, 8.938, 8.081], [9.368, 3.58, 12.917], [5.069, 9.499, 6.003], [2.405, 9.58, 17.123], [3.631, 0.781, 16.952], [9.532, 2.919, 14.817], [3.283, 9.694, 20.574], [4.4, 7.946, 20.863], [5.765, 0.943, 22.336], [9.938, 8.243, 18.695], [3.281, 6.2, 20.575], [4.398, 0.945, 20.861], [5.958, 7.721, 14.015], [4.799, 9.49, 16.215], [7.064, 9.689, 21.964], [3.283, 2.697, 20.573], [5.11, 6.652, 16.423], [8.533, 6.192, 20.575], [5.809, 2.689, 20.377], [8.208, 0.939, 22.386], [-0.168, 9.71, 16.541], [9.25, 8.086, 16.912], [1.815, 9.693, 21.968], [3.37, 7.872, 16.984], [2.959, 4.447, 22.387], [2.602, 6.867, 15.401], [4.561, 1.093, 18.686], [8.208, 4.438, 22.385], [4.398, 4.448, 20.861], [8.213, 7.941, 22.392], [7.06, 2.688, 21.962], [0.559, 2.809, 18.11], [9.876, 0.868, 18.678], [10.092, 6.449, 16.172], [1.812, 2.695, 21.963], [6.287, 8.232, 15.953], [0.516, 4.446, 22.337], [8.535, 9.689, 20.574], [0.829, 9.957, 18.354], [1.908, 6.938, 17.874], [9.652, 7.941, 20.866], [9.648, 4.44, 20.862], [0.564, 9.684, 20.384], [7.063, 6.19, 21.964], [7.566, 6.858, 17.284], [8.688, 0.708, 16.864], [2.964, 7.948, 22.394], [8.651, 4.96, 17.054], [6.933, 4.442, 17.908], [4.541, 7.698, 18.68], [7.674, 9.449, 16.75], [5.811, 9.687, 20.38], [5.771, 7.941, 22.337], [5.77, 2.707, 18.204], [1.824, 4.278, 18.085], [5.766, 4.444, 22.335], [1.812, 6.196, 21.967], [1.92, 1.255, 18.114], [0.559, 2.689, 20.379], [-0.052, 4.092, 16.243], [1.485, 5.495, 16.504], [5.81, 6.191, 20.379], [4.331, 8.212, 11.93], [0.561, 6.189, 20.381], [9.587, 4.238, 18.664], [7.474, 1.842, 17.786], [2.959, 0.947, 22.386], [8.532, 2.688, 20.571], [8.317, 1.281, 14.909], [0.521, 7.94, 22.342], [0.517, 0.945, 22.336], [4.998, 2.216, 16.391], [5.754, 6.039, 18.34], [7.998, 4.035, 15.381], [9.649, 0.94, 20.862], [4.587, 4.486, 18.715], [4.286, 5.609, 14.317], [9.833, 6.612, 14.264], [-0.121, 1.754, 16.324], [2.583, 1.498, 15.231], [0.905, 0.393, 15.18], [10.143, 3.296, 9.667], [1.963, 5.767, 19.223], [2.022, 3.261, 9.837], [6.103, 2.154, 14.145], [8.89, 0.414, 13.262], [2.708, 4.214, 15.499], [8.388, 7.835, 14.636]]}, "run_times": ["melt and quench of 2 cells with the learned potential PET-MAD, 64 runs (157 atoms): 3,216 to 5,076 s each on 4 vCPUs (AMD EPYC).", "r²SCAN relaxation, 128 runs (157 atoms): 80 to 782 s each on 16 vCPUs (AMD EPYC, Intel Xeon).", "HSE06 single point, 4 runs (157 atoms): 375 to 654 s each on 16 vCPUs (AMD EPYC)."]}